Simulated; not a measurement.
{"formula": "LaNi2ZnAl4", "space_group": "Immm", "property": "orbital make-up of the electronic states", "method": {"name": "r²SCAN, with Löwdin's projections of the states", "program": "our DFT code", "known_error": "In our tests on 61 crystals, our DFT code and VASP agreed within 0.05 eV on a centre and 1 point on a share nine times in ten, but another choice of orbitals often changes a share by 10 to 60% of itself, and typically moves a centre by 0.1 eV, or by 0.3 for an early metal's d and 0.7 for a metal's p."}, "notes": ["Our DFT code projects the states on free atoms' orbitals, made orthogonal by Löwdin's method, and our own script averages over energy, so counts and shares are approximate.", "A shell's centre is the mean energy of the middle 80% of its filled states, over all its element's atoms, and its marks are the means around their 10% and 90% points. Its count includes its share of the bonds, so a formally empty shell has one too.", "In our tests against measurement (in arXiv:1505.05245 and arXiv:2007.11150), r²SCAN put the d states of Zn and Cd 1.6 to 3.2 eV too high.", "Energies are from the Fermi level, and states are counted down to −12 eV, or −17 for La 5d, Zn 3d and Al 3p. A shell may have gaps between its marks, so its centre is a mean and needn't be a level. Weight in a distant band can pull a mark far out, and the centre too.", "Densities of states are of both spins, and are converged to about 5%, except beside narrow peaks and in dips. Those at the Fermi level are averaged over about 0.1 eV, so beside a steep edge they take in its tail.", "The rest of the states lies in shells that aren't named, such as most elements' outer s, or in no orbital, as between the atoms. Most metals' empty p shells aren't projected on, so their neighbours' counts and shares take in part of that weight.", "The d shell of La is wide enough to take in part of the neighbours' states, so its weight in the filled states and at the Fermi level can be too high.", "The f shell of La is empty in the free atom, so its count is mixed in from other states, and its weight in the filled states and at the Fermi level depends much on the projection."], "values": {"filled_shells": {"La 5d": {"electrons_per_atom": 2.3, "centre_eV": -2.28, "lower_mark_eV": -6.0, "upper_mark_eV": -0.4}, "La 4f": {"electrons_per_atom": 0.2, "centre_eV": -1.5, "lower_mark_eV": -4.0, "upper_mark_eV": -0.2}, "Ni 3d": {"electrons_per_atom": 8.9, "centre_eV": -2.16, "lower_mark_eV": -3.3, "upper_mark_eV": -1.1}, "Zn 3d": {"electrons_per_atom": 9.9, "centre_eV": -7.4, "lower_mark_eV": -7.6, "upper_mark_eV": -7.0}, "Al 3p": {"electrons_per_atom": 2.4, "centre_eV": -3.23, "lower_mark_eV": -7.4, "upper_mark_eV": -0.6}}, "states_at_the_fermi_level_per_eV_per_atom": 0.36, "mean_states_per_eV_per_atom_in_ranges_from_the_fermi_level": {"−1.5 to 0 eV": 0.62, "−0.3 to 0 eV": 0.42, "0 to 0.3 eV": 0.29, "0 to 1.5 eV": 0.3}, "shares_at_the_fermi_level_percent": {"Al 3p": 42, "Ni 3d": 25, "La 5d": 16, "La 4f": 3, "the rest": 14}, "states_at_the_fermi_level_per_eV_per_atom_of_its_element": {"La 5d": 0.46, "La 4f": 0.078, "Ni 3d": 0.36, "Zn 3d": 0.012, "Al 3p": 0.3}}, "structure": {"cell": {"a": 3.972, "b": 7.033, "c": 9.654}, "sites": [["La", "2a", 0, 0, 0], ["Ni", "4j", 0.5, 0, 0.2594], ["Zn", "2d", 0.5, 0, 0.5], ["Al", "8l", 0, 0.1875, 0.3395]], "relaxed_in": "r²SCAN", "starting_structure": "a calculated one, made by putting other elements into a structure from the Materials Project or the Crystallography Open Database and relaxing it with the learned potential PET-OMat"}, "ground_state": {"method": "r²SCAN", "program": "our DFT code", "energy_above_hull_meV_per_atom": 34, "magnetic_order": "none"}, "notes_on_the_results": {"notes": ["Within 1.5 eV of the Fermi level the density of states, per eV and atom and averaged over about 0.1 eV, is highest (0.81) at −1.40 eV. Within 1.5 eV of the Fermi level it is lowest (0.27) at +1.15 eV."]}, "run_times": {"this_property": ["Our DFT code, r²SCAN single point with density of states (8 atoms, 10×10×10 k-mesh, 19×19×19 k-mesh for the density of states): 42 s on 16 vCPUs (AMD EPYC)."]}}